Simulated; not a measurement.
{"formula": "K4Al3Si3O12Cl", "space_group": "P-43n", "property": "electric field gradients and quadrupole couplings", "method": {"name": "r²SCAN", "program": "dft", "known_error": "In our tests on 74 crystals, 83 quadrupole couplings of various elements lay typically 10% from the measured ones, and within 25% four times in five, though small ones can be far off."}, "notes": ["The gradients are for atoms at rest. Vzz is the tensor's principal value of largest size. A coupling is the size of eQVzz/h, for the isotope's tabulated quadrupole moment Q (Stone, IAEA, INDC(NDS)-0833, 2021).", "The remaining notes are on the crystal's structure and ground state.", "The gap in r²SCAN is typically 20 to 30% too narrow, by our tests."], "structure": {"cell": {"a": 9.283}, "sites": [["K", "8e", 0.1878, 0.1878, 0.1878], ["Al", "6c", 0.25, 0.5, 0], ["Si", "6d", 0.25, 0, 0.5], ["O", "24i", 0.0207, 0.3557, 0.6536], ["Cl", "2a", 0, 0, 0]], "relaxed_in": "r²SCAN", "starting_structure": "a calculated one from the Materials Project"}, "values": {"sites": {"K": {"Vzz_1e21_V_per_m2": 0.56, "asymmetry": 0.0, "isotope": "39K", "quadrupole_coupling_size_MHz": 0.812, "highest_NQR_line_MHz": 0.406}, "Al": {"Vzz_1e21_V_per_m2": -0.32, "asymmetry": 0.0, "Vzz_axis": "along ⟨100⟩", "isotope": "27Al", "quadrupole_coupling_size_MHz": 1.15, "highest_NQR_line_MHz": 0.344}, "Si": {"Vzz_1e21_V_per_m2": 0.2, "asymmetry": 0.0}, "O": {"Vzz_1e21_V_per_m2": 6.66, "asymmetry": 0.09, "isotope": "17O", "quadrupole_coupling_size_MHz": 4.12, "highest_NQR_line_MHz": 1.23}, "Cl": {"Vzz_1e21_V_per_m2": 0.0}}}, "ground_state": {"method": "r²SCAN", "program": "dft", "energy_above_hull_meV_per_atom": 3, "magnetic_order": "none"}, "notes_on_the_results": {"notes": ["Among the atoms of Al, Vzz lies along 3 different directions.", "By Löwdin's projections, Al's p orbital along the axis of Vzz holds 0.38 electrons, and the two across it 0.41 each on average. These counts move charge from anions to cations, so they compare only between sites with like neighbours, and to about 0.03 electron. In our tests an imbalance of under 0.2 electron followed the gradient poorly."]}, "run_times": {"this_property": ["r²SCAN single point with electric field gradients (46 atoms, 54 k-points): 11 s on 16 vCPUs (AMD EPYC).", "r²SCAN single point (46 atoms, 54 k-points): 23 s on 16 vCPUs (AMD EPYC).", "Together these used 9.1 vCPU-minutes."]}}